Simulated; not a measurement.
{"formula": "C8H10CdCl2N4", "space_group": "Pc", "property": "Bader charges", "method": {"name": "r²SCAN+rVV10, with Bader's analysis of the density", "program": "our DFT code", "known_error": "In our tests on over 100 crystals, our DFT code's and VASP's mean charges of an element differed by 0.01 e in the median, and by about 0.3 e at most, in perchlorates, where our DFT code's match a calculation with all the electrons."}, "notes": ["Sites are numbered by element in the order of the structure's list, and are given only where an element's atoms differ by 0.05 e or more.", "A Bader charge is not an oxidation state: in a salt it's usually smaller, and in an alloy it also counts how the atoms share the space.", "Our own script averages the atoms' charges, and gives any maximum of the density on a bond between two like atoms of a non-metal or metalloid to those atoms.", "The remaining notes are on the crystal's structure and ground state.", "The gap in r²SCAN+rVV10 is typically 20 to 30% too narrow, by our tests."], "caution": "The crystal's structure or ground state is in some doubt; see the notes after the results.", "structure": {"cell": {"a": 8.239, "b": 5.765, "c": 12.802, "beta": 112.96}, "sites": [["Cd", "2a", -0.0042, 0.0035, -0.0039], ["C", "2a", 0.0728, 0.4614, 0.8681], ["C", "2a", 0.1992, 0.2331, 0.2818], ["C", "2a", 0.3087, 0.2602, 0.9583], ["C", "2a", 0.3587, 0.4459, 0.9116], ["C", "2a", 0.6065, 0.4206, 0.2337], ["C", "2a", 0.6656, 0.2342, 0.3043], ["C", "2a", 0.7518, 0.2495, 0.6778], ["C", "2a", 0.8937, 0.4478, 0.3264], ["N", "2a", 0.1307, 0.2703, 0.9305], ["N", "2a", 0.2091, 0.4295, 0.355], ["N", "2a", 0.7511, 0.4465, 0.7485], ["N", "2a", 0.8444, 0.252, 0.3614], ["H", "2a", 0.0672, 0.1601, 0.2513], ["H", "2a", 0.2259, 0.2931, 0.2093], ["H", "2a", 0.2946, 0.1013, 0.328], ["H", "2a", 0.3886, 0.1229, 0.0105], ["H", "2a", 0.4849, 0.4952, 0.9118], ["H", "2a", 0.4774, 0.4722, 0.175], ["H", "2a", 0.5932, 0.0895, 0.3181], ["H", "2a", 0.6275, 0.157, 0.6542], ["H", "2a", 0.7675, 0.3123, 0.6019], ["H", "2a", 0.8596, 0.1334, 0.7243], ["Cl", "2a", 0.239, 0.2146, 0.6327], ["Cl", "2a", 0.7688, 0.2193, 0.031]], "relaxed_in": "r²SCAN+rVV10", "starting_structure": "a measured one from the Crystallography Open Database"}, "values": {"mean_charges_e": {"Cd": 1.18, "C": 0.56, "N": -1.31, "H": 0.09, "Cl": -0.68}, "charges_of_unlike_sites_e": {"C1": 1.09, "C2": 0.32, "C3": 0.44, "C4": 0.4, "C5": 0.39, "C6": 0.44, "C7": 0.32, "C8": 1.09, "H1": 0.07, "H2": 0.07, "H3": 0.07, "H4": 0.11, "H5": 0.14, "H6": 0.15, "H7": 0.11, "H8": 0.08, "H9": 0.08, "H10": 0.06}, "mean_basin_volumes_Å3": {"Cd": 18.5, "C": 9.4, "N": 12.7, "H": 6.3, "Cl": 35.0}}, "ground_state": {"method": "r²SCAN+rVV10", "program": "our DFT code", "energy_above_hull_meV_per_atom": 193, "magnetic_order": "none"}, "notes_on_the_results": {"notes": ["The remaining notes are on the crystal's structure and ground state.", "The crystal's relaxation moved far from the starting structure.", "Its volume ends 6% smaller and its cell's c ends 16% shorter than in the measured structure from which it began. The calculation leaves out thermal and zero-point expansion."]}, "run_times": {"this_property": ["Our DFT code, r²SCAN+rVV10 single point with Bader charges (50 atoms, 80 k-points): 43 s on 16 vCPUs (AMD EPYC)."]}}